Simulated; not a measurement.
{"formula": "ZnGeAs2", "space_group": "I-42d", "property": "the gap in a hybrid made for molecules, with unscreened exchange at long range", "method": {"name": "a long-range corrected hybrid, starting from the crystal as relaxed in r²SCAN", "program": "dft", "settings": {"hybrid": "LC-wPBE"}, "run_in": "LC-ωPBE", "as_run": ["The DFT code calculated the crystal as relaxed in r²SCAN, with no atom moved, in LC-ωPBE, which has no exact exchange at short range and 100% at long range, on PBE."], "in_general": "CAM-B3LYP (Yanai et al., 2004) and LC-ωPBE (Vydrov and Scuseria, 2006) lack a crystal's screening. Spin–orbit coupling and zero-point motion are left out. Allowing for those, in our tests CAM-B3LYP's gaps were 1 to 3 eV too wide in semiconductors and main-group oxides, and LC-ωPBE's 4 to 5, reaching 5 and 7 with partly filled d shells. CAM-B3LYP was within about 1 eV in alkali halides and alkaline-earth fluorides. The DFT code gives the levels and the moments. Our own scripts find the band edges, taking levels between the k-mesh's points from a like hybrid of shorter range."}, "notes": ["The DFT code calculated the crystal as relaxed in r²SCAN, with no atom moved, in LC-ωPBE, which has no exact exchange at short range and 100% at long range, on PBE."], "values": {"band_gap_by_LC-ωPBE_in_eV": 5.23}, "structure": {"cell": {"a": 5.672, "c": 11.203}, "sites": [["Zn", "4a", 0, 0, 0], ["Ge", "4b", 0, 0, 0.5], ["As", "8d", 0.2509, 0.25, 0.125]], "relaxed_in": "r²SCAN", "starting_structure": "a measured one from the Crystallography Open Database"}, "notes_on_the_results": {"notes": ["Band gap (LC-ωPBE): 5.23 eV, direct, at Γ. r²SCAN's own gap is 0.60 eV, and direct."]}, "run_times": {"this_calculation": ["LC-ωPBE single point (8 atoms, 75 k-points): 88 s on 16 vCPUs (Intel Xeon).", "The DFT code, double-range-separated hybrid single point with band energies (8 atoms, 75 k-points, bands at 2 k-points): 46 s on 16 vCPUs (Intel Xeon).", "Together these used 36 vCPU-minutes."]}}